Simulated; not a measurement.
{"formula": "Cr2NiRh2", "space_group": "C2/m", "property": "orbital make-up of the electronic states", "method": {"name": "r²SCAN, with Löwdin's projections of the states", "program": "our DFT code", "known_error": "In our tests on 61 crystals, our DFT code and VASP agreed within 0.05 eV on a centre and 1 point on a share nine times in ten, but another choice of orbitals often changes a share by 10 to 60% of itself, and typically moves a centre by 0.1 eV, or by 0.3 for an early metal's d and 0.7 for a metal's p."}, "notes": ["Our DFT code projects the states on free atoms' orbitals, made orthogonal by Löwdin's method, and our own script averages over energy, so counts and shares are approximate.", "A shell's centre is the mean energy of the middle 80% of its filled states, over all its element's atoms, and its marks are the means around their 10% and 90% points. Its count includes its share of the bonds, so a formally empty shell has one too.", "Energies are from the Fermi level, and states are counted down to −12 eV, or −17 for Cr 3d. A shell may have gaps between its marks, so its centre is a mean and needn't be a level. Weight in a distant band can pull a mark far out, and the centre too.", "Densities of states are of both spins, and are converged to about 5%, except beside narrow peaks and in dips. Those at the Fermi level are averaged over about 0.1 eV, so beside a steep edge they take in its tail.", "The rest of the states lies in shells that aren't named, such as most elements' outer s, or in no orbital, as between the atoms. Most metals' empty p shells aren't projected on, so their neighbours' counts and shares take in part of that weight.", "The remaining notes are on the crystal's structure and ground state.", "r²SCAN puts the magnetic metals Cr, Fe and Co too low in energy beside many of their compounds, so one that has been made can seem unstable, most of all where that element is among its competing phases.", "r²SCAN can give a metal moments that are too large, or that the real one lacks, and can choose the wrong order.", "r²SCAN's large moments on Cr made several metals' volumes over 5% too large in our tests."], "structure": {"cell": {"a": 8.262, "b": 3.73, "c": 5.873, "beta": 134.45}, "sites": [["Cr", "4i", 0.2059, 0, 0.612], ["Ni", "2a", 0, 0, 0], ["Rh", "4i", 0.4061, 0, 0.2003]], "relaxed_in": "r²SCAN", "starting_structure": "a calculated one from the Alexandria database"}, "values": {"filled_shells": {"Cr 3d": {"electrons_per_atom": 4.9, "centre_eV": -2.2, "lower_mark_eV": -4.6, "upper_mark_eV": -0.5}, "Ni 3d": {"electrons_per_atom": 8.8, "centre_eV": -1.9, "lower_mark_eV": -3.9, "upper_mark_eV": -0.7}, "Rh 4d": {"electrons_per_atom": 8.3, "centre_eV": -3.11, "lower_mark_eV": -5.0, "upper_mark_eV": -0.8}}, "states_at_the_fermi_level_per_eV_per_atom": 0.66, "mean_states_per_eV_per_atom_in_ranges_from_the_fermi_level": {"−1.5 to 0 eV": 1.45, "−0.3 to 0 eV": 0.91, "0 to 0.3 eV": 0.97, "0 to 1.5 eV": 0.87}, "shares_at_the_fermi_level_percent": {"Cr 3d": 38, "Rh 4d": 36, "Ni 3d": 19, "the rest": 7}, "states_at_the_fermi_level_per_eV_per_atom_of_its_element": {"Cr 3d": 0.63, "Ni 3d": 0.61, "Rh 4d": 0.6}}, "ground_state": {"method": "r²SCAN", "program": "our DFT code", "energy_above_hull_meV_per_atom": 87, "magnetic_order": "antiferromagnetic"}, "notes_on_the_results": {"notes": ["Within 1.5 eV of the Fermi level the density of states, per eV and atom and averaged over about 0.1 eV, is highest (1.98) at −0.80 eV. Within 1.5 eV of the Fermi level it is lowest (0.46) at the upper end of that range."]}, "run_times": {"this_property": ["Our DFT code, r²SCAN single point with density of states (5 atoms, 11×11×11 k-mesh, 21×21×21 k-mesh for the density of states, spin-polarised): 2.8 min on 16 vCPUs (Intel Xeon)."]}}